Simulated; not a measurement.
{"series": "The residual resistivity of Al3V (D022) as it loses its order", "what_changes": "the long-range chemical order, and lastly the lattice", "about": "These values are gathered from the members' own records, and the series may have further members that aren't given here. A pair of members is compared in the methods that have both. The methods disagree on it if two put it in opposite orders, each by more than any stated margin, and it's otherwise too close to tell if one is within that margin. Signs are counted likewise. A percentage is null where the mean size is within the margin. Agreement between methods doesn't show that they're right.", "quantities": [{"quantity": "the residual resistivity, in µΩ·cm", "methods_and_checks": [{"for": ["an order of 0.75", "an order of 0.00"], "about": "The Kubo–Greenwood formula on plane-wave DFT in VASP, with our own extrapolation from an added scattering rate η to none, in three random supercells of about 200 sites, with their atoms at rest after relaxations by a learned potential and then PBEsol. The cells' scatter leaves a value unsure by several per cent or more, in all the methods alike, so close members' order is unsure. We didn't calculate whether a crystal would hold so much disorder. We compared about 680 of our results with about 3 defects for each 100 sites, in PBEsol, with the dilute limit by another method and program, which they needn't match exactly. In hosts with ample carriers, about 530 defects with no spin gave a median of 0.99 times that limit, with four fifths between 0.78 and 1.22 times, and all between 0.3 and 2.5. Another 70 weak scatterers, whose limit is under 5 µΩ·cm, gave 0.8 to 2.3 times, and 34 that were run with spin 0.2 to 1.9. In semimetals and other hosts with few carriers, 46 gave 0.1 to 3.3 times. That leaves out the cases that we call unresolved and ten whose guests lay in another place, and no larger amount was compared. The functionals share these errors, so their spread is no bound on them. This method narrowly passed its lab check on crystals. r²SCAN (or PBEsol, for three with moments) was off by a factor of 1.32 on average, where our limit for passing is 1.35, against the measured residual resistivities of 21 crystals with 2 to 26% of vacancies or solutes. It gave 0.6 to 1.3 times the measured value, but 3.5 times for one nitride whose perfect crystal is unstable. It put in the right order all ten pairs that differ only in amount, and whose measured values differ by over 20%. None had interstitials or exchanged atoms, and none was of NiAl, TiN, Ru, Mo, Rh or Ir."}, {"for": ["amorphous"], "about": "The Kubo–Greenwood formula on plane-wave DFT in VASP, with our own extrapolation from an added scattering rate η to none, in three glasses of about 140 atoms that a learned potential quenched, with their atoms at rest after relaxations by a learned potential and then PBEsol. The cells' scatter leaves a value unsure by several per cent or more, in all the methods alike, so close members' order is unsure. We haven't tested the size of the glass's cell, or the speed of its quench. This method missed its lab check on glasses. r²SCAN (or PBEsol, for one with moments) was off by a factor of 1.5 on average, where our limit for passing is 1.35, against the measured resistivities of 14 amorphous alloys of transition metals with Si, Al or N. It was too low for 12 of them, and sevenfold too low for the richest in Si. It also put two of Ti with Si in the wrong order, among three pairs that differ only in composition. All were of two elements, only one had N, and none had Cu, Ru, Rh, Ir, B, C, O or two transition metals."}], "members": [{"member": "an order of 0.75", "note": "Its moments began parallel, and its electrons' spins never flip. Unaligned moments or spin–orbit coupling could raise the value. r²SCAN tends to overestimate metals' moments. The perfect crystal should give zero, but gives 160 µΩ·cm in PBEsol, 110 µΩ·cm in r²SCAN and 150 µΩ·cm in LDA, as the fit can take low transitions between a crystal's own bands for scattering. But these cells' spectrum in PBEsol is flat on average up to 0.3 eV, and each method's value is within 10% of what its lowest 0.05 eV gives with no fit, so the fit probably doesn't err so here. The perfect crystal has few or slow carriers, which so few k-points sample poorly, so with few or weak defects the value may be off severalfold. ", "PBEsol": 250.0, "r²SCAN": 275.0, "LDA": 250.0}, {"member": "an order of 0.00", "note": "Its moments began parallel, and its electrons' spins never flip. Unaligned moments or spin–orbit coupling could raise the value. r²SCAN tends to overestimate metals' moments. A cell changed its shape by 6%, which a film's surroundings might not allow.", "PBEsol": 136.0, "r²SCAN": 144.0, "LDA": 136.0}, {"member": "amorphous", "note": "Its moments began parallel, and its electrons' spins never flip. Unaligned moments or spin–orbit coupling could raise the value. r²SCAN tends to overestimate metals' moments. ", "PBEsol": 167.0, "r²SCAN": 182.0, "LDA": 167.0}], "agreement": {"margin": 2.0, "all methods": {"on_each_member's_sign": {"agree": 3, "disagree": 0}, "on_each_pair's_order": {"agree": 3, "disagree": 0}}, "r²SCAN against PBEsol": {"on_each_member's_sign": {"agree": 3, "disagree": 0}, "on_each_pair's_order": {"agree": 3, "disagree": 0}, "mean_difference": 16.0, "mean_absolute_difference_as_percent_of_the_mean_size": 8.7, "mean_absolute_difference_in_changes_between_members_as_percent_of_their_mean_size": 14.9}, "LDA against PBEsol": {"on_each_member's_sign": {"agree": 3, "disagree": 0}, "on_each_pair's_order": {"agree": 3, "disagree": 0}, "mean_difference": 0.0, "mean_absolute_difference_as_percent_of_the_mean_size": 0.0, "mean_absolute_difference_in_changes_between_members_as_percent_of_their_mean_size": 0.0}}}]}